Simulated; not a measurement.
{"formula": "VOF3", "space_group": "P2_12_12_1", "property": "relaxed structure and formation energy", "method": {"name": "r²SCAN+rVV10", "program": "dft", "known_error": "On layered crystals in our tests, it missed measured formation enthalpies by 0.08 eV per atom and volumes by 1.9% on average; but in 131 F-rich crystals, r²SCAN+rVV10, mostly without a U, made every volume smaller than the measured one, by 6% on average. Its competing phases and elements may have used any of our builds. Put on one zero, their energies agreed within 0.13 meV per atom in nine of ten, but about one magnetic run in fifty ended in another state."}, "notes": ["The hull is built from a list of measured and predicted phases of these elements, in the same method. Most of those were relaxed by a learned potential and then loosely by DFT, which in a few left the potential's cell as it was.", "In our tests the cohesive energies of 22 transition metals missed by 0.4 eV per atom on average, and a compound carries its elements' errors in proportion.", "A label such as F1 counts that element's sites, in the structure's order.", "The formation energy is relative to bcc V, O₂ molecules and F₂ molecules.", "In our tests on thirteen oxides of pentavalent V, the gap in r²SCAN was from 13% narrower than the measured one to 30% wider, and more often wider."], "caution": "Some of these results are doubtful; see the notes after them.", "structure": {"cell": {"a": 5.52, "b": 4.733, "c": 8.937}, "sites": [["V", "4a", 0.1809, 0.1014, 0.1095], ["O", "4a", 0.1378, 0.7408, 0.4973], ["F", "4a", 0.0956, 0.3832, 0.2349], ["F", "4a", 0.1223, 1.0527, 0.7334], ["F", "4a", 0.1095, 0.7975, 0.011]], "relaxed_in": "r²SCAN+rVV10", "before_relaxation": {"source": "a calculated one from the Materials Project", "space_group": "P2_12_12_1", "cell": {"a": 5.227, "b": 5.858, "c": 10.116}, "sites": [["V", "4a", 0.2238, 0.1157, 0.1042], ["O", "4a", 0.1188, 0.6879, 0.5226], ["F", "4a", 0.0068, 0.2312, 0.2222], ["F", "4a", 0.0476, 0.9769, 0.7193], ["F", "4a", 0.2136, 0.8623, 0.0113]]}}, "values": {"formation_energy_eV_per_atom": -2.886, "energy_above_hull_meV_per_atom": 6, "cohesive_energy_eV_per_atom": 4.97, "band_gap_eV": 3.57, "gap_is_direct": false, "least_direct_gap_eV": 3.62, "density_g_per_cm3": 3.53, "volume_Å3_per_atom": 11.67, "magnetic_order": "none", "dimensions_of_bonding": 3, "is_polar": false, "nearest_neighbours_Å": {"V–O": 1.6, "V–F": 1.71}, "neighbours": {"V": "2 O at 1.60 and 2.11 Å and 4 F (3 at 1.71 to 1.80 and 1 at 2.31 Å) [VO₂F₄ octahedron, uneven bonds, angles 78 to 102°]", "O": "2 V at 1.60 and 2.11 Å (162° apart)", "F1": "2 V at 1.80 and 2.31 Å (151° apart)", "F2": "1 V at 1.71 Å", "F3": "1 V at 1.73 Å"}, "shortest_distances_of_other_pairs_Å": {"V–V": 3.66}, "lowest_mixture_of_other_formulas": [{"formula": "V6O5F19", "space_group": "P1", "share_of_atoms": 0.857, "formation_energy_eV_per_atom": -2.917, "structure_is_from": "the Materials Project"}, {"formula": "V2O3F4", "space_group": "C2/c", "share_of_atoms": 0.129, "formation_energy_eV_per_atom": -2.801, "structure_is_from": "our own calculations"}, {"formula": "O2", "space_group": "C2/m", "share_of_atoms": 0.014, "formation_energy_eV_per_atom": -0.068, "structure_is_from": "the Materials Project"}], "energy_above_that_mixture_meV_per_atom": -24}, "measured": ["Measured on VOF3 (phase not stated): density 2.459 g/cm³ (293 K, pycnometry).", "Measured on VOF3 (phase not stated): density 2.46 g/cm³ (292 K).", "Measured on VOF3 (P21/c): volume 13.02 Å³/atom (183 K, diffraction)."], "notes_on_the_results": {"notes": ["DFT reaches this structure both by itself and after a learned potential has taken the relaxation's first steps. No distortion of lower symmetry was looked for, except any that an order of spins or orbitals brings, so the crystal may be unstable against one.", "The crystal's relaxation moved far from the starting structure.", "Through its 2 O and 4 F, V shares corners with 4 V (V–O/F–V 151 to 162°).", "The crystal's strongest bonds, judged by their lengths, formed chains before its relaxation, and now form a three-dimensional network. A bond that joins them, V–F, has shortened from 3.10 to 2.31 Å.", "The crystal lies 6 meV per atom above another structure of this formula, one from our own calculations in space group P2_1/c. That structure has a formation energy of −2.891 eV per atom and 12.7 Å³ per atom, and is listed with 20 atoms in its primitive cell. On its own mesh of k-points, that structure's gap is 3.8 eV in r²SCAN+rVV10.", "Another structure of this formula, one from the Materials Project in space group P2_1/c, lies 12 meV per atom above the crystal.", "No moments survive from a start with parallel spins.", "The band gap is indirect, from Γ to a point near k = (0, 0.4, 0.25). The least direct gap lies at a point near k = (0, 0.12, 0). Here k is in the reciprocal axes of the conventional cell."]}, "run_times": {"relaxation_and_ground_state": ["The learned potential PET-OMat, first guess at the structure, which DFT may not use (20 atoms): 14 s on 4 vCPUs (AMD EPYC).", "r²SCAN+rVV10 single point, 2 runs (20 atoms, 36 k-points, spin-polarised): 27 s each on 4 vCPUs (AMD EPYC).", "r²SCAN+rVV10 single point (20 atoms, 180 k-points): 9 s on 16 vCPUs (AMD EPYC).", "r²SCAN+rVV10 relaxation, 4 runs (20 atoms): from 4 s (36 k-points, 2 steps) to 16 s (36 k-points, 11 steps) on 16 vCPUs (AMD EPYC), summing to 37 s.", "r²SCAN+rVV10 single point with band energies, 2 runs (20 atoms, 48 k-points): 9 s (bands at 32 k-points) and 12 s (bands at 71 k-points) on 16 vCPUs (AMD EPYC).", "r²SCAN+rVV10 single point with band energies (20 atoms, 48 k-points, bands at 11 k-points): 17 s on 4 vCPUs (AMD EPYC).", "Together these used 24 vCPU-minutes."]}}